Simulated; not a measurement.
{"formula": "NiPd8Pt2", "space_group": "C2/m", "property": "plasma frequency and Fermi velocity", "method": {"name": "r²SCAN", "program": "The DFT code and BoltzTraP2 26.3.1", "known_error": "In our tests on 28 metals, its plasma frequencies missed the measured ones by 13% in the median and were mostly too high, most of all in the magnets Fe and FeSn, at 1.7 and 2.6 times the measured."}, "notes": ["BoltzTraP2 interpolated the bands from 15940 irreducible k-points. The sums over the Fermi surface are at 300 K, without spin–orbit coupling. The plasma frequency is Drude's, unscreened. All electrons are taken to have one mean free path λ, which isn't calculated. Correlations that make electrons heavier are left out.", "These are the figures of the magnetic order that is given, and can change much with that order.", "The remaining notes are on the crystal's structure and ground state.", "r²SCAN can give a metal moments that are too large, or that the real one lacks, and can choose the wrong order."], "structure": {"cell": {"a": 14.063, "b": 3.897, "c": 6.111, "beta": 104.84}, "sites": [["Ni", "2a", 0, 0, 0], ["Pd", "4i", 0.0887, 0, 0.4432], ["Pd", "4i", 0.18, 0, 0.9081], ["Pd", "4i", 0.3658, 0, 0.823], ["Pd", "4i", 0.4561, 0, 0.268], ["Pt", "4i", 0.2748, 0, 0.3666]], "relaxed_in": "r²SCAN", "starting_structure": "a calculated one from the Alexandria database"}, "values": {"plasma_frequency_eV": 4.59, "rms_fermi_velocity_1e5_m_per_s": 3.19, "resistivity_times_mean_free_path_1e-16_ohm_m2": 9.82, "lowest_plasma_frequency_eV": 4.35, "highest_plasma_frequency_eV": 4.8, "resistivity_times_mean_free_path_along_best_axis_1e-16_ohm_m2": 9.0, "resistivity_times_mean_free_path_along_worst_axis_1e-16_ohm_m2": 10.6, "spin_polarisation_of_current_percent": 29}, "ground_state": {"method": "r²SCAN", "program": "dft", "energy_above_hull_meV_per_atom": 28, "magnetic_order": "ferromagnetic"}, "notes_on_the_results": {"notes": ["The plasma frequency is 4.80 eV along b, 4.60 at 2° from the normal to the ab plane and 4.35 at 2° from a, with a root mean square of 4.59.", "The resistivity times λ is 9.00 × 10⁻¹⁶ Ω m² along b, 9.97 at 3° from the normal to the ab plane and 10.6 at 3° from a, with a harmonic mean of 9.82.", "The mean plasma frequency is 3.69 eV for the majority spin and 2.73 eV for the minority spin, which add in squares. In these sums the two spins have 0.29 and 0.87 states per eV and atom, with root-mean-square velocities of 5.16 and 2.19 × 10⁵ m/s. With one relaxation time, the current's spin polarisation is 29%, in favour of the majority spin."]}, "run_times": {"this_property": ["r²SCAN single point with band energies, 81 runs (11 atoms, 600 k-points, spin-polarised): from 29 s (bands at 316 k-points) to 3.5 min (bands at 371 k-points) on 16 vCPUs, summing to 1.7 h.", "BoltzTraP2, band interpolation and Boltzmann transport, 4 runs (11 atoms): from 14 s (21 bands, 352 irreducible k-points) to 52 s (22 bands, 2,740 irreducible k-points) on 4 vCPUs (AMD EPYC), summing to 1.8 min.", "BoltzTraP2, band interpolation and Boltzmann transport, 2 runs (11 atoms, 22 bands): 2.5 min (7,352 irreducible k-points) and 16 min (15,940 irreducible k-points) on 32 vCPUs.", "Together these used 38 vCPU-hours."]}}